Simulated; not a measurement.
{"film": "amorphous In–Ga oxide (In:Ga = 2:1)", "defect": "one H in an oxygen vacancy", "method": "Plane-wave PAW DFT in VASP 6.6.1, with the potentials In_d, Ga_d_GW, Zn, O and H, at 450 eV, in a periodic amorphous cell of about 72 metal atoms, made self-consistent at the one k-point (¼, ¼, ¼). Each run begins with a rough one in PBEsol, which in a charged cell gives a BRMIX warning, as it starts from neutral atoms. Every run is a single point at a structure that r²SCAN relaxed in our DFT code, in a cell that a learned potential had quenched. A defect's structure is a minimum from a search about one site. It needn't be the lowest there, nor its charge the stable one. The cell has one defect for about 100 O, and a uniform background cancels any charge. Its O are matched to the perfect film's by the least movement, which also names any vacant site, and a distance from the defect is from the nearest of that site and its H. r²SCAN and LAK are meta-GGAs, and HSE06 is a screened hybrid. A hyperfine coupling, as ESR or ENDOR sees it, is between the cell's one unpaired electron and a nucleus, with the atoms at rest, scalar relativity and no spin–orbit coupling. It has an isotropic (Fermi contact) part and a dipolar one, and its principal values include both. The core's polarisation is included for O, and left out for the metals. The nuclear g-factors are 5.586 for ¹H, −0.758 for ¹⁷O, 1.231 for ¹¹⁵In, 1.344 for ⁶⁹Ga and 0.350 for ⁶⁷Zn, from PySCF's table. An atom's spin is that within its own sphere, so the atoms' spins add up to less than one, and H's small sphere holds only about 37% of a neutral H atom's. The spread is the share of the atoms over which the spin lies, by the participation ratio of their spins' sizes. The pattern's standard deviation is that in field of all the ESR lines together, resolved splittings included, from the couplings of all the cell's In, Ga and H, taken as those isotopes, over all directions, at a g of 2 and in a much greater field. It isn't one line's width, and where one nucleus gives most of it, ESR may see separate lines. In, Ga and Zn count as bonded to O within 2.65, 2.35 and 2.5 Å, and to H within 2.45, 2.2 and 2.25, and H to O within 1.3.", "film's_making": "The film is modelled by 8 cubic, periodic and stoichiometric cells of 180 atoms, with no surface and no hydrogen of their own. A learned potential cooled each from a melt, at 10 K/ps from 1,900 to 700 K, at no pressure. r²SCAN relaxed the cells to zero pressure, though a cube keeps a shear stress of about 1 GPa, and aged them: it put a vacancy (neutral, and +2) or a proton at each O, or a hydride beside each metal atom, relaxed, undid that and relaxed again, and kept any form that was over 0.04 eV lower with no O–O or metal–metal bond. A wider search can still find lower ones. A sputtered or ALD film isn't made so, and its structure may differ.", "known_errors": "Such a form is almost never the stable one, and many sites have none. Of about 2,100, 99% lay over the mean of the two neighbouring charges in HSE06, and a neutral H atom by 1.7 to 3.2 eV. In eight small radicals in r²SCAN, each element's largest principal values were on average within 3% of those of PySCF with all electrons. In another, whose spin lies in a p orbital of O, r²SCAN's isotropic part there was 50% too large, and HSE06's 4%. At a Zn with spin in its d shell, the core's term that is left out can exceed the isotropic coupling. In six defects' cells in r²SCAN, four k-points moved the largest isotropic coupling by at most 3%, though in three the gap closed, so a larger cell, which wasn't tried, might not hold the electron so. LAK's and HSE06's values are at r²SCAN's structure, and would differ at their own. No second code has repeated a film.", "lab_check": "Against the largest principal values at ten nuclei, of interstitial Zn in ZnSe, H in CaF₂, muonium in MgO and the radicals ZnH, GaO and InO, HSE06's median miss was 5%, with eight within 30%, which passes our bars of 15% and three quarters. r²SCAN's was 5%, and LAK's 6%. But the only Ga and In among them, in GaO and InO, were 46 and 68% too small in HSE06, 30 and 44% in r²SCAN, and 10 and 12% in LAK. We found no measured coupling of a vacancy, or in a film.", "series": "Hyperfine couplings: single H atoms in oxygen vacancies in amorphous In–Ga oxide (In:Ga = 2:1)", "cell": {"name": "cell 3, site 81, from a later search", "atoms_with_no_defect": "In48 Ga24 O108", "side_Å": 13.19, "film's_density_g/cm³": 6.44}, "charge": "0", "hydrogen_is": "H on metal", "metals_about_the_vacant_site_in_the_perfect_film": "In2Ga2", "atoms_within_4_Å_of_the_defect_or_described_below,_by_their_numbers_in_this_cell,_xyz_in_Å": "the vacant site: 0.51 0.20 -0.23; H 179: 0.00 0.00 0.00; Ga 58: -1.57 0.20 -0.25; Ga 54: 1.45 0.09 1.45; In 7: 2.08 1.44 -1.16; O 131: 1.64 -1.85 0.48; In 19: 1.19 -1.96 -1.56; O 178: -1.98 1.43 1.11; O 86: -1.78 0.50 -2.06; O 102: 1.12 1.87 1.91; O 119: 2.82 -0.51 -1.66; O 151: 0.50 -0.95 2.69; O 95: -2.71 -1.18 0.11; O 88: 0.71 2.21 -2.50; O 87: 3.29 0.10 1.48; O 72: 0.63 -0.61 -3.39; Ga 69: -0.69 2.50 2.04; O 137: -0.69 -2.60 -2.06; Ga 67: 0.85 -2.69 1.98; Ga 64: -0.45 1.27 -3.59; O 129: -0.41 3.72 0.68; In 3: 3.98 -1.45 0.21; O 170: 2.61 3.48 -1.14; In 14: 1.65 2.47 3.93", "about_this_form": ["This form is a minimum in r²SCAN, but not in HSE06. Relaxing it in HSE06 in our DFT code led to another structure, with a move of 0.6 Å and a formation energy about 0.1 eV lower. All values here, HSE06's included, are at r²SCAN's structure.", "In r²SCAN this form's highest filled level lies over the conduction edge or within 0.3 eV of it, so in a larger cell the band may take its electrons."], "electrons": "one more than O²⁻, OH⁻, H⁻ and H₂ need", "spin's_spread": {"r²SCAN": 0.042, "LAK": 0.037, "HSE06": 0.033}, "atom_with_the_most_spin_in_its_sphere": {"r²SCAN": "In 7", "LAK": "In 7", "HSE06": "In 7"}, "nuclei,_which_are_any_H_and_the_atoms_with_the_most_spin_or_contact_density": [{"nucleus": "¹H of atom 179", "neighbours_(and_how_many_O_each_metal_has)": "Ga at 1.60 Å (3 O), Ga at 2.05 Å (4 O); nearest O at 2.52 and 2.68 Å", "spin_in_s,_p_and_d": {"r²SCAN": "0.008 0.003 0.000", "LAK": "0.006 0.003 0.000", "HSE06": "0.007 0.003 0.000"}, "isotropic_coupling_MHz": {"r²SCAN": 32.9, "LAK": 25.3, "HSE06": 28.6}, "principal_values_MHz": {"r²SCAN": [26.0, 26.8, 45.7], "LAK": [17.7, 18.7, 39.5], "HSE06": [21.1, 22.0, 42.6]}}, {"nucleus": "¹¹⁵In of atom 7", "neighbours": "O at 2.07, 2.11 and 2.14 Å; nearest metal Ga at 3.01 Å", "from_the_defect_Å": 2.21, "in_the_perfect_film": "O at 2.05, 2.06, 2.11, 2.26 and 2.41 Å; nearest metal Ga at 2.97 Å", "moved_from_there_Å": 0.3, "spin_in_s,_p_and_d": {"r²SCAN": "0.143 0.070 0.008", "LAK": "0.157 0.082 0.005", "HSE06": "0.173 0.071 0.011"}, "isotropic_coupling_MHz": {"r²SCAN": 4619, "LAK": 4915, "HSE06": 4991}, "principal_values_MHz": {"r²SCAN": [4543, 4546, 4769], "LAK": [4825, 4829, 5090], "HSE06": [4907, 4911, 5157]}}, {"nucleus": "¹⁷O of atom 119", "neighbours_(and_how_many_O_each_metal_has)": "In at 2.14 Å (3 O), In at 2.18 Å (5 O), In at 2.19 Å (6 O), In at 2.39 Å (6 O)", "from_the_defect_Å": 2.81, "in_the_perfect_film": "In at 2.06 Å (5 O), In at 2.15 Å (6 O), In at 2.20 Å (6 O), In at 2.36 Å (6 O)", "moved_from_there_Å": 0.09, "spin_in_s,_p_and_d": {"r²SCAN": "0.010 0.074 0.000", "LAK": "0.010 0.080 0.000", "HSE06": "0.011 0.078 0.000"}, "isotropic_coupling_MHz": {"r²SCAN": -91, "LAK": -92, "HSE06": -98}, "principal_values_MHz": {"r²SCAN": [-77, -77, -120], "LAK": [-78, -78, -121], "HSE06": [-82, -82, -129]}}, {"nucleus": "¹⁷O of atom 170", "neighbours_(and_how_many_O_each_metal_has)": "Ga at 1.88 Å (4 O), In at 2.11 Å (3 O), In at 2.23 Å (6 O), In at 2.47 Å (6 O)", "from_the_defect_Å": 3.99, "in_the_perfect_film": "Ga at 1.89 Å (4 O), In at 2.11 Å (5 O), In at 2.21 Å (6 O), In at 2.41 Å (6 O)", "moved_from_there_Å": 0.4, "spin_in_s,_p_and_d": {"r²SCAN": "0.005 0.043 0.000", "LAK": "0.005 0.047 0.000", "HSE06": "0.006 0.045 0.000"}, "isotropic_coupling_MHz": {"r²SCAN": -47.3, "LAK": -47.8, "HSE06": -49.3}, "principal_values_MHz": {"r²SCAN": [-38.7, -38.9, -64.4], "LAK": [-38.9, -39.3, -65.1], "HSE06": [-39.9, -40.1, -67.9]}}, {"nucleus": "⁶⁹Ga of atom 58", "neighbours": "O at 1.83, 1.84 and 1.88 Å; H at 1.60 Å; nearest metal Ga at 3.10 Å", "from_the_defect_Å": 1.6, "in_the_perfect_film": "O at 1.84, 1.86, 1.87 and 1.87 Å; nearest metal Ga at 3.11 Å", "moved_from_there_Å": 0.23, "spin_in_s,_p_and_d": {"r²SCAN": "0.017 0.023 0.003", "LAK": "0.019 0.024 0.002", "HSE06": "0.018 0.023 0.003"}, "isotropic_coupling_MHz": {"r²SCAN": 340, "LAK": 358, "HSE06": 343}, "principal_values_MHz": {"r²SCAN": [325, 326, 370], "LAK": [342, 342, 388], "HSE06": [328, 329, 373]}}, {"nucleus": "⁶⁹Ga of atom 54", "neighbours": "O at 1.84, 1.86, 1.87 and 2.18 Å; H at 2.05 Å; nearest metal Ga at 2.89 Å", "from_the_defect_Å": 1.92, "in_the_perfect_film": "O at 1.84, 1.85, 1.85 and 1.89 Å; nearest metal Ga at 3.03 Å", "moved_from_there_Å": 0.2, "spin_in_s,_p_and_d": {"r²SCAN": "0.016 0.017 0.008", "LAK": "0.014 0.016 0.009", "HSE06": "0.016 0.018 0.009"}, "isotropic_coupling_MHz": {"r²SCAN": 316, "LAK": 276, "HSE06": 302}, "principal_values_MHz": {"r²SCAN": [300, 301, 346], "LAK": [258, 259, 311], "HSE06": [286, 287, 334]}}, {"nucleus": "¹¹⁵In of atom 14", "neighbours": "O at 2.13, 2.14, 2.17, 2.20, 2.24 and 2.62 Å; nearest metal Ga at 3.01 Å", "from_the_defect_Å": 4.86, "in_the_perfect_film": "O at 2.12, 2.13, 2.15, 2.19 and 2.25 Å; nearest metal Ga at 3.10 Å", "moved_from_there_Å": 0.16, "spin_in_s,_p_and_d": {"r²SCAN": "0.006 0.002 0.000", "LAK": "0.005 0.003 0.000", "HSE06": "0.005 0.002 0.001"}, "isotropic_coupling_MHz": {"r²SCAN": 183, "LAK": 144, "HSE06": 147}, "principal_values_MHz": {"r²SCAN": [180, 180, 188], "LAK": [141, 141, 150], "HSE06": [144, 144, 152]}}], "ESR_pattern's_standard_deviation_mT": {"whole": {"r²SCAN": 475.6, "LAK": 505.4, "HSE06": 513.3}, "without_the_nucleus_that_adds_most": {"r²SCAN": 37.4, "LAK": 29.9, "HSE06": 31.7}}, "run_times": ["r²SCAN single point with spin, and hyperfine couplings, in VASP (180 atoms): 2,491 s on 16 vCPUs (AMD EPYC).", "LAK single point with spin, and hyperfine couplings, in VASP (180 atoms): 3,692 s on 16 vCPUs (AMD EPYC).", "HSE06 single point with spin, and hyperfine couplings, in VASP (180 atoms): 3,101 s on 32 vCPUs (Intel Xeon)."]}